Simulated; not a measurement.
{"formula": "Ra2B5O9I", "space_group": "Pnn2", "property": "point defect", "of": {"defect": "B vacancy", "site": ["B", "4c", 0.2571, 0.9851, 0.1334]}, "method": {"name": "r²SCAN supercell at one k-point, searched from several starting structures in PBEsol, corrected for its size, and set against HSE06's band edges", "program": "VASP 6.6.1, with our DFT code for the band edges and the permittivity, and pydefect 0.10.1 for the correction", "known_error": "This sort of defect wasn't checked systematically, but donors' levels deeper than 0.1 eV were 0.4 eV from measured ones on average, and anion vacancies' 0.6 eV; formation energies were 0.5 eV off for Schottky and Frenkel pairs, nearly all in halides, and a like calculation of neutral oxygen vacancies was 0.8 eV off."}, "notes": ["Charges from +3 to −3 were calculated, in a supercell of 136 atoms whose images lie 13.5 Å apart. There, at one mean-value k-point, away from Γ, VASP relaxed 46 defect structures with PBEsol, and then, with r²SCAN, the best at each charge that the defect held. A relaxation stops, often at its first step in the second functional, once it is predicted to gain under 4 meV more in the first or 8 meV in the second, and that gain is counted. One that runs out of steps may have up to 50 meV left. The size correction (after Kumagai and Oba) uses a static permittivity of 6.8 to 7.4 by axis. Of two sites it is on the one that is lowest at a charge of −3, by 0.17 eV in PBEsol. Its other charges were started only there, and on another site its levels may differ. Of the five sites that B has, only three were calculated.", "The remaining notes are on the crystal's structure and ground state.", "Nearly all the compounds of Ra from which the hull is built are copies of like elements' compounds, so a missing competing phase is likelier than usual.", "The gap in r²SCAN is typically 20 to 30% too narrow, by our tests.", "With spin–orbit coupling a gap in r²SCAN is usually too narrow, so it needn't be nearer the real one than the gap without."], "caution": "The crystal's structure or ground state is in some doubt; see the notes after the results.", "structure": {"cell": {"a": 12.027, "b": 11.881, "c": 6.745}, "sites": [["Ra", "4c", 0.0218, 0.2125, 0], ["Ra", "4c", 0.2235, 0.5451, 0.1549], ["B", "4c", 0.0477, 0.7324, 0.4697], ["B", "4c", 0.1763, 0.2963, 0.5], ["B", "4c", 0.216, 0.7156, 0.6782], ["B", "4c", 0.232, 0.8121, 0.3431], ["B", "4c", 0.2571, 0.9851, 0.1334], ["O", "4c", 0.062, 0.2763, 0.418], ["O", "4c", 0.0923, 0.7193, 0.654], ["O", "4c", 0.1212, 0.7542, 0.3134], ["O", "4c", 0.1851, 0.2625, 0.7092], ["O", "4c", 0.1997, 0.4193, 0.4837], ["O", "4c", 0.2168, 0.9342, 0.3009], ["O", "4c", 0.2417, 0.7301, 0.8853], ["O", "4c", 0.2432, 0.0989, 0.0977], ["O", "4c", 0.2326, 0.3, 0.0496], ["I", "2a", 0, 0, 0.6393], ["I", "2b", 0, 0.5, -0.1325]], "relaxed_in": "r²SCAN", "starting_structure": "a guess, made by putting other elements into a known structure and scaling its cell"}, "values": {"host_band_gap_eV": 5.35, "stable_charges": [2, 1, 0, -1, -3], "further_charges_may_be_stable": true, "transition_levels": [{"charges": "+2/+1", "above_valence_band_eV": 0.61, "below_conduction_band_eV": 4.74}, {"charges": "+1/0", "above_valence_band_eV": 1.59, "below_conduction_band_eV": 3.75}, {"charges": "0/-1", "above_valence_band_eV": 1.75, "below_conduction_band_eV": 3.6}, {"charges": "-1/-3", "above_valence_band_eV": 3.01, "below_conduction_band_eV": 2.34}], "formation_energy_with_fermi_level_at_valence_band_top_eV": {"+3": 4.54, "+2": 3.88, "+1": 4.49, "0": 6.08, "-1": 7.83, "-2": 10.88, "-3": 13.84}, "formation_energy_with_fermi_level_in_mid_gap_eV": 5.16, "growth_for_these_energies": {"favours_the_defect": "most", "chemical_potentials_from_elements_at_0_K_eV": {"B": -2.67}, "in_equilibrium_with": ["the phases into which the crystal would decompose, in its place", "I₂ gas at 1000 K and 1 bar", "solid RaI₂ (structure by analogy)", "solid Ra₂B₁₀O₁₇ (structure by analogy)", "solid RaB₂O₄ (structure by analogy)"]}, "opposite_growth": {"chemical_potentials_from_elements_at_0_K_eV": {"B": -0.16}, "in_equilibrium_with": ["the phases into which the crystal would decompose, in its place", "solid Ra₂B₁₀O₁₇ (structure by analogy)", "solid RaB₂O₄ (structure by analogy)", "solid B₆O from the Materials Project"], "adds_to_formation_energy_eV": 2.51}, "unpaired_electrons": {"+2": 1, "+1": 0, "0": 1, "-1": 0, "-3": 0}, "capture_of_a_carrier": {"charge_before": -3, "captures": "hole", "zero_phonon_line_eV": 2.96, "relaxation_energy_eV": 1.22, "mean_phonon_energy_meV": 52, "huang_rhys_factor": null, "classical_barrier_to_nonradiative_capture_eV": 0.62, "emission_peak_if_radiative_eV": 1.74, "emission_width_at_300_K_eV": 0.68}}, "ground_state": {"method": "r²SCAN", "program": "our DFT code", "energy_above_hull_meV_per_atom": 8, "magnetic_order": "none"}, "notes_on_the_results": {"notes": ["Aligned by the mean electrostatic potential, HSE06's valence-band top lies 0.50 eV below r²SCAN's, and its conduction-band bottom 0.17 eV above r²SCAN's, whose gap is 4.68 eV with the supercell's settings. These values leave out spin–orbit coupling, which narrows the ground state's gap by 0.15 eV. Unless it is said below, a deep level stays put while those edges move, so its depth changes by that edge's shift.", "The level (−1/−3) takes more than one electron at once, but there the charge −2 lies 0.04 eV higher, so near that a negative U isn't shown.", "At a charge of −3, one Ra atom nearby moves 1.2 Å towards the site, and then has 5 O at 2.60 to 3.10 Å, 1 B at 3.11 Å and 2 I at 3.36 Å, while one other Ra atom moves 0.7 Å towards the site. At a charge of −1, its 3 nearest O (at first 1.38 Å away) move by up to 0.3 Å outwards and 0.1 Å inwards, and two O have formed a bond of 1.48 Å. At a charge of 0, with one unpaired electron and 70% of the atoms' spin on one O, its 3 nearest O (at first 1.38 Å away) move by up to 0.4 Å outwards and 0.1 Å inwards, and two O have formed a bond of 1.48 Å. At a charge of +1, one O atom nearby moves 1.6 Å, into the empty site, and then has 2 O at 1.45 Å. At a charge of +2, with one unpaired electron and 80% of the atoms' spin on two O, one O atom nearby moves 1.2 Å, into the empty site, and then has 2 O at 1.30 to 1.43 Å, while one other O atom moves 0.7 Å.", "These energies put the crystal 8 meV per atom above its competing phases of other formulas, which is within the functional's error, so it is taken as level with them, which narrows the chemical potentials' range or fixes them.", "At a charge of −3 the defect can capture a hole from the valence-band top, which frees 2.96 eV. The atoms then move, by 10.5 amu^½ Å in mass-weighted distance, and give 1.22 eV to phonons, so the emission peaks at 1.74 eV. Of that relaxation, 0.31 eV is the correction for the cell's size, mostly for the ions' polarisation beyond it. The motion and its forces are only those within the cell. By the forces that set off that motion, the phonons' mean energy is 52 meV, and so the Huang–Rhys factor is 23. That makes the band 0.59 eV wide at half its height in the cold, and 0.68 eV at 300 K. The two states' parabolas cross 0.62 eV up, which is the classical barrier to capture without light. Any error in HSE06's gap passes into these energies. This capture is at the level (−2/−3), 2.96 eV above the valence-band top and 2.38 eV below the conduction-band bottom. That isn't among the levels above, since the state at a charge of −2 misses being stable by 0.04 eV where it comes nearest. In that state, with one unpaired electron and 90% of the atoms' spin on two O, one Ra atom nearby moves 1.2 Å towards the site, and then has 5 O at 2.66 to 3.11 Å, 2 B at 3.14 to 3.22 Å and 2 I at 3.32 Å. Stiff modes rule the phonons' mean energy, and far softer ones the atoms' motion, so that Huang–Rhys factor can't be trusted. The hole is taken from its band's edge, though by this method it first traps itself in this crystal, by 0.87 eV, which would lower the zero-phonon line by as much. In our tests in GaN, this method's emission peaks were 0.15 to 0.9 eV too low.", "It didn't settle on every site, so a lower one may have been missed. At a charge of −1 or above, the vacancy's holes can bond the anions around it in many ways. So further starting structures brought those anions together, or moved one towards the empty site. The most promising new structures, if any, were also relaxed in r²SCAN, and count where it finds them clearly lower. A still lower one isn't ruled out.", "I₂ and O₂ are taken as no richer than at 1000 K and 1 bar, and all else is at 0 K. With the Fermi level less than 0.73 eV below the conduction-band bottom its energy is below zero, so it would form until it had pushed the Fermi level back.", "The size correction reaches 2.0 eV, so the energy at a charge of +3 and −3 is less sure. By this method, the last hole at a charge of +2 is bound hardly more deeply, if at all, than one that traps itself in the perfect crystal, which gains 0.87 eV with its self-interaction avoided. So it may belong or pass to the host, and that charge may not be stable. The charge 0 is stable by only 0.08 eV, which is within this method's error, so it may not be stable at all. Only the nearest neighbours are listed, so longer bonds may be left out. HSE06 often makes so wide a gap too narrow, by a few tenths of an eV or, in the widest, by over 2 eV, so levels may lie further from one edge or both than is given, and one just inside the true gap may be missed. The edges' error also passes into the formation energies of charged states, and of those with a shallow or localised carrier.", "The remaining notes are on the crystal's structure and ground state.", "The crystal's relaxation moved far from the starting structure.", "The ground state's band edges weren't searched for again with spin–orbit coupling, so its gap with that may be too wide."]}, "run_times": {"this_property": ["Our DFT code, r²SCAN single point (68 atoms, 12 k-points): 42 s on 16 vCPUs (Intel Xeon).", "Our DFT code, HSE06 single point with band energies (68 atoms, 4 k-points, bands at 1 k-point): 6.4 min on 32 vCPUs (Intel Xeon).", "Our DFT code, r²SCAN single point with band energies (68 atoms, 45 k-points, bands at 4 k-points): 2.2 min on 16 vCPUs (Intel Xeon).", "Our DFT code, r²SCAN DFPT Γ-point phonons, permittivity and Born charges with their ground state (68 atoms, 12 k-points, 96-point k-mesh for the field's response in a reduced basis): 90 min on 32 vCPUs (Intel Xeon).", "pydefect, finite-size charge corrections, 55 runs: 2 to 3 s each on 4 vCPUs, summing to 2.0 min.", "Its runs, timed or not, include those on the perfect crystal, and any on an element, but not those behind its hull of competing phases."]}}